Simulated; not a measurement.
{"formula": "La2MnTaN5", "space_group": "Cmc2_1", "property": "magnetic ground state among collinear orders", "method": {"name": "r²SCAN", "program": "dft", "known_error": "On metals of V to Ni other than oxides and halides in our tests, it told rightly whether a magnet has a net moment or is an antiferromagnet in 82 of 96, made strong magnets' net moments 14% too large on average, and gave moments to 13 of 22 that have no magnetic order. Its competing phases and elements may have used any of our builds. Put on one zero, their energies agreed within 0.13 meV per atom in nine of ten, but about one magnetic run in fifty ended in another state."}, "notes": ["The moments are spins alone, and a site's is that within a sphere whose radius is about 0.4 of its atom's shortest bond.", "A label such as N1 counts that element's sites, in the structure's order.", "The values with spin–orbit coupling rest on a further run, with no atom moved and the spins started along c. All the others leave it out.", "The polarisation is averaged over about 0.1 eV.", "Moments that are too large can reverse the polarisation's sign, as they do in iron.", "In our tests r²SCAN made most magnetic metals' net moments too large, a few by over half. A weak moment can be several times too large, and even a large one may not be real."], "caution": "Some of these results are doubtful; see the notes after them.", "values": {"magnetic_order": "ferrimagnetic", "kind_of_order_is_decided_in_this_method": false, "net_moment_μB_per_formula_unit": 0.25, "magnetisation_T": 0.024, "site_moments_μB": {"Mn": [2.14, -1.73], "N1": [0.08, -0.08, 0.01, -0.01]}, "spin_polarisation_at_fermi_level_percent": 12, "with_spin_orbit": {"sizes_of_spin_moments_μB": {"Mn": {"from": 1.72, "to": 2.15}}, "net_spin_moment_μB_per_formula_unit": 0.27}, "without_it_on_the_same_k_points": {"sizes_of_spin_moments_μB": {"Mn": {"from": 1.72, "to": 2.15}}, "net_spin_moment_μB_per_formula_unit": 0.27}, "list_of_orders": [{"order": "parallel spins", "energy_meV_per_magnetic_atom": 0}, {"order": "spins opposed in none of the Mn–Mn pairs at 3.34 Å, none at 5.42 Å and all at 7.31 Å", "energy_meV_per_magnetic_atom": 3.5}, {"order": "spins opposed in none of the Mn–Mn pairs at 3.34 Å, half at 5.42 Å and none at 7.31 Å", "energy_meV_per_magnetic_atom": 3.7}, {"order": "spins opposed in none of the Mn–Mn pairs at 3.34 Å, all at 5.42 Å and none at 7.31 Å", "energy_meV_per_magnetic_atom": 5.6}, {"order": "the ground state's order (spins opposed in half of the Mn–Mn pairs at 3.34 Å, none at 5.42 Å and 1/4 at 7.31 Å)", "energy_meV_per_magnetic_atom": 19.1}, {"order": "spins opposed in all of the Mn–Mn pairs at 3.34 Å, all at 5.42 Å and half at 7.31 Å", "energy_meV_per_magnetic_atom": 64}]}, "structure": {"cell": {"a": 3.336, "b": 14.263, "c": 10.407}, "sites": [["La", "4a", 0, 0.1159, 0], ["La", "4a", 0, 0.1309, 0.3666], ["Mn", "4a", 0, 0.4481, 0.2478], ["Ta", "4a", 0, 0.2064, 0.6632], ["N", "4a", 0, 0.0409, 0.677], ["N", "4a", 0, 0.2967, 0.0365], ["N", "4a", 0, 0.3224, 0.3018], ["N", "4a", 0, 0.3386, 0.6825], ["N", "4a", 0, 0.5008, 0.4017]], "relaxed_in": "r²SCAN", "starting_structure": "a calculated one from the Alexandria database"}, "ground_state": {"method": "r²SCAN", "program": "dft", "energy_above_hull_meV_per_atom": 81}, "notes_on_the_results": {"notes": ["Another order lies about as low in the rougher runs, and the net moment is small, so the kind of order isn't decided.", "By their coarse meshes of k-points, the list's energies can be several meV off.", "Spins are opposed in half of the Mn–Mn pairs at 3.34 Å.", "This is the lowest state found from 17 collinear starts. The list's distances and energies, per Mn, are from rougher runs with fewer k-points, on the structure relaxed from parallel spins. With the two compared states relaxed and with the full k-points, this state lies 7.2 meV per Mn below parallel spins. The list leaves out further states, from +6.5 up.", "In its magnetic order, a distortion shifts atoms by up to 0.09 Å, which is averaged out in the structure that is given. Before that averaging, half of Mn has 4 N at 1.79 to 1.89 Å and half has 4 N at 1.75 to 1.86 Å.", "The ground state's bands, in r²SCAN, touch or overlap only slightly, and that functional can close a real gap."]}}